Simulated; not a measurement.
{"material": "amorphous Ga₀.₆Sr₀.₄O₁.₃ on 4H-SiC", "family": "amorphous insulators on GaN and silicon carbide", "design": {"channel": "4H-SiC", "host": "Ga", "guest": "Sr", "share": 0.4, "nitrogen": 0}, "what": "one periodic stack of amorphous Ga₀.₆Sr₀.₄O₁.₃ and 4H-SiC(0001), with two interfaces", "formula": "Ga28Sr19C120H24O73Si120", "method": "Quenched from the melt with the learned potential PET-MAD, and partly relaxed in r²SCAN with the channel's inner planes held. The barriers use this stack's line-up, HSE06 edges for the channel, and dielectric-dependent PBE0 edges for the vibrating glass. The channel is two mirrored halves, whose backs are capped with hydrogen and face each other across a gap.", "check_against_measurements": {"summary": "Barriers for holes were compared with 18 photoemission values from three groups, mostly of simple oxides on GaN. A change of insulator within one group's values was 0.63 eV off, against 1.03 eV for predicting no change, but among the metal oxides alone it was hardly better than predicting no change. Barriers for electrons failed the same check (1.6 eV off, no better than no change), and oxynitrides, the interface's own dipole and the other properties are unchecked.", "properties": {"barrier for holes": {"bar": "missed, with an error in a change of 0.63 eV, where 0.5 was allowed and predicting no change gives 1.03", "least_change_taken_as_resolved": "0.65 eV"}}, "failed": {"barrier for electrons": "an error in a change of 1.63 eV, against a bar of 0.50 and 1.60 for predicting no change"}}, "known_limit": "Against 12 measured cases on GaN and SiC, ten of this method's conduction edges were within about 0.8 eV, as often high as low. MgO's was about 3 eV too low, and that of an oxide of Al and Ti 1.5 eV too high. So a change in the barrier for electrons between insulators was no better than predicting none.", "caveats": ["By our own rule, a cell is partly crystallised if its cations' strongest Bragg peak is over half a perfect crystal's. Glassy ones have 0.15 to 0.4 of it, and some lie between.", "The hybrid's gaps of these glasses can miss those of real films by about 2 eV either way. Silica's is 9.9 eV against a measured 8.9 (Afanas'ev and Stesmans, 2000), and MgO's barriers on GaN are 2.3 eV for holes and 0.1 for electrons, against a measured 1.2 and 2.8 (Supardan and colleagues, 2019)."], "quench_ps": 13.8, "partly_crystallised": false, "strongest_bragg_peak_of_the_cations": 0.172, "barriers_ev": {"electrons": -0.666, "holes": 2.54}, "r2scan_gap_at_one_k_point_ev": 1.123, "largest_force_left_ev_angstrom": 0.038, "structure_from_learned_potential": {"lattice_angstrom": [[9.228, 5.328, 0.0], [-9.228, 5.328, 0.0], [0.0, 0.0, 47.554]], "sites_fractional": [["Si", 0.0002, 0.501, 0.5747], ["Si", 0.1684, 0.8358, 0.5771], ["Si", 0.0025, 0.0035, 0.5776], ["Si", 0.1636, 0.3341, 0.5755], ["Si", 0.33, 0.6655, 0.5789], ["Si", 0.3347, 0.176, 0.5769], ["Si", 0.4995, 0.5033, 0.5753], ["Si", 0.6651, 0.8367, 0.5783], ["Si", 0.5047, 0.0076, 0.5779], ["Si", 0.669, 0.3398, 0.5771], ["Si", 0.8367, 0.6708, 0.5755], ["Si", 0.8314, 0.1717, 0.5764], ["C", 0.1678, 0.6699, 0.5632], ["C", 0.3348, 0.0053, 0.5652], ["C", 0.1667, 0.169, 0.5628], ["C", 0.332, 0.5018, 0.563], ["C", 0.4982, 0.8358, 0.5648], ["C", 0.5019, 0.3376, 0.563], ["C", 0.6681, 0.6709, 0.5639], ["C", 0.8333, 0.0026, 0.5643], ["C", 0.6662, 0.1716, 0.5629], ["C", 0.8339, 0.5033, 0.5625], ["C", 0.003, 0.8372, 0.5632], ["C", 0.9991, 0.3346, 0.5625], ["Si", 0.1673, 0.6676, 0.5236], ["Si", 0.3335, 0.0008, 0.5242], ["Si", 0.1665, 0.1668, 0.5234], ["Si", 0.3329, 0.5005, 0.5235], ["Si", 0.4996, 0.8338, 0.5244], ["Si", 0.5002, 0.3337, 0.5234], ["Si", 0.6669, 0.6677, 0.5237], ["Si", 0.8331, 0.0002, 0.5242], ["Si", 0.6663, 0.1672, 0.5236], ["Si", 0.8331, 0.5003, 0.5232], ["Si", 0.0007, 0.8341, 0.5235], ["Si", 0.9998, 0.3332, 0.5231], ["C", 0.1667, 0.5, 0.5102], ["C", 0.3333, 0.8333, 0.5102], ["C", 0.1667, 1.0, 0.5102], ["C", 0.3333, 0.3333, 0.5102], ["C", 0.5, 0.6667, 0.5102], ["C", 0.5, 0.1667, 0.5102], ["C", 0.6667, 0.5, 0.5102], ["C", 0.8333, 0.8333, 0.5102], ["C", 0.6667, 1.0, 0.5102], ["C", 0.8333, 0.3333, 0.5102], ["C", 0.0, 0.6667, 0.5102], ["C", 0.0, 0.1667, 0.5102], ["Si", 0.1667, 0.5, 0.4704], ["Si", 0.3333, 0.8333, 0.4704], ["Si", 0.1667, 1.0, 0.4704], ["Si", 0.3333, 0.3333, 0.4704], ["Si", 0.5, 0.6667, 0.4704], ["Si", 0.5, 0.1667, 0.4704], ["Si", 0.6667, 0.5, 0.4704], ["Si", 0.8333, 0.8333, 0.4704], ["Si", 0.6667, 1.0, 0.4704], ["Si", 0.8333, 0.3333, 0.4704], ["Si", 0.0, 0.6667, 0.4704], ["Si", 0.0, 0.1667, 0.4704], ["C", 0.1667, 0.6667, 0.4571], ["C", 0.3333, 0.0, 0.4571], ["C", 0.1667, 0.1667, 0.4571], ["C", 0.3333, 0.5, 0.4571], ["C", 0.5, 0.8333, 0.4571], ["C", 0.5, 0.3333, 0.4571], ["C", 0.6667, 0.6667, 0.4571], ["C", 0.8333, 0.0, 0.4571], ["C", 0.6667, 0.1667, 0.4571], ["C", 0.8333, 0.5, 0.4571], ["C", 0.0, 0.8333, 0.4571], ["C", 0.0, 0.3333, 0.4571], ["Si", 0.1667, 0.6667, 0.4174], ["Si", 0.3333, 0.0, 0.4174], ["Si", 0.1667, 0.1667, 0.4174], ["Si", 0.3333, 0.5, 0.4174], ["Si", 0.5, 0.8333, 0.4174], ["Si", 0.5, 0.3333, 0.4174], ["Si", 0.6667, 0.6667, 0.4174], ["Si", 0.8333, 0.0, 0.4174], ["Si", 0.6667, 0.1667, 0.4174], ["Si", 0.8333, 0.5, 0.4174], ["Si", 0.0, 0.8333, 0.4174], ["Si", 0.0, 0.3333, 0.4174], ["C", 1.0, 0.5, 0.4043], ["C", 0.1667, 0.8333, 0.4043], ["C", 0.0, 0.0, 0.4043], ["C", 0.1667, 0.3333, 0.4043], ["C", 0.3333, 0.6667, 0.4043], ["C", 0.3333, 0.1667, 0.4043], ["C", 0.5, 0.5, 0.4043], ["C", 0.6667, 0.8333, 0.4043], ["C", 0.5, 1.0, 0.4043], ["C", 0.6667, 0.3333, 0.4043], ["C", 0.8333, 0.6667, 0.4043], ["C", 0.8333, 0.1667, 0.4043], ["Si", 1.0, 0.5, 0.3645], ["Si", 0.1667, 0.8333, 0.3645], ["Si", 0.0, 0.0, 0.3645], ["Si", 0.1667, 0.3333, 0.3645], ["Si", 0.3333, 0.6667, 0.3645], ["Si", 0.3333, 0.1667, 0.3645], ["Si", 0.5, 0.5, 0.3645], ["Si", 0.6667, 0.8333, 0.3645], ["Si", 0.5, 1.0, 0.3645], ["Si", 0.6667, 0.3333, 0.3645], ["Si", 0.8333, 0.6667, 0.3645], ["Si", 0.8333, 0.1667, 0.3645], ["C", 0.1667, 0.6667, 0.3512], ["C", 0.3333, 0.0, 0.3512], ["C", 0.1667, 0.1667, 0.3512], ["C", 0.3333, 0.5, 0.3512], ["C", 0.5, 0.8333, 0.3512], ["C", 0.5, 0.3333, 0.3512], ["C", 0.6667, 0.6667, 0.3512], ["C", 0.8333, 0.0, 0.3512], ["C", 0.6667, 0.1667, 0.3512], ["C", 0.8333, 0.5, 0.3512], ["C", 0.0, 0.8333, 0.3512], ["C", 0.0, 0.3333, 0.3512], ["H", 0.1667, 0.6667, 0.3287], ["H", 0.3333, 0.0, 0.3287], ["H", 0.1667, 0.1667, 0.3287], ["H", 0.3333, 0.5, 0.3287], ["H", 0.5, 0.8333, 0.3287], ["H", 0.5, 0.3333, 0.3287], ["H", 0.6667, 0.6667, 0.3287], ["H", 0.8333, 0.0, 0.3287], ["H", 0.6667, 0.1667, 0.3287], ["H", 0.8333, 0.5, 0.3287], ["H", 0.0, 0.8333, 0.3287], ["H", 0.0, 0.3333, 0.3287], ["Si", 0.9986, 0.5003, 1.0], ["Si", 0.1657, 0.8312, 0.9992], ["Si", 0.9994, 0.9986, 0.0007], ["Si", 0.1692, 0.3343, 0.002], ["Si", 0.3329, 0.6661, 0.0004], ["Si", 0.3349, 0.167, 0.9996], ["Si", 0.5006, 0.4988, 0.0005], ["Si", 0.6645, 0.8332, 0.9992], ["Si", 0.5024, 0.0027, 0.001], ["Si", 0.667, 0.334, 0.0014], ["Si", 0.833, 0.6673, 0.9997], ["Si", 0.8329, 0.1663, 0.0015], ["C", 0.1667, 0.6662, 0.0132], ["C", 0.3324, 0.999, 0.0126], ["C", 0.1674, 0.1659, 0.0134], ["C", 0.3346, 0.501, 0.0136], ["C", 0.4993, 0.8334, 0.0131], ["C", 0.4997, 0.3327, 0.0139], ["C", 0.6666, 0.6679, 0.0126], ["C", 0.8317, 0.9985, 0.0133], ["C", 0.6683, 0.168, 0.0141], ["C", 0.833, 0.5012, 0.0136], ["C", 0.0005, 0.8331, 0.0132], ["C", 0.0005, 0.3337, 0.0134], ["Si", 0.1667, 0.6668, 0.0528], ["Si", 0.3327, 0.9996, 0.0527], ["Si", 0.167, 0.1663, 0.0531], ["Si", 0.3336, 0.5003, 0.0533], ["Si", 0.4999, 0.8332, 0.0529], ["Si", 0.4998, 0.3332, 0.0532], ["Si", 0.6669, 0.6671, 0.0526], ["Si", 0.8327, 0.9993, 0.053], ["Si", 0.667, 0.1669, 0.0535], ["Si", 0.8334, 0.5006, 0.053], ["Si", 0.0002, 0.8332, 0.0528], ["Si", 1.0, 0.3336, 0.0532], ["C", 0.1667, 0.5, 0.0661], ["C", 0.3333, 0.8333, 0.0661], ["C", 0.1667, 1.0, 0.0661], ["C", 0.3333, 0.3333, 0.0661], ["C", 0.5, 0.6667, 0.0661], ["C", 0.5, 0.1667, 0.0661], ["C", 0.6667, 0.5, 0.0661], ["C", 0.8333, 0.8333, 0.0661], ["C", 0.6667, 1.0, 0.0661], ["C", 0.8333, 0.3333, 0.0661], ["C", 0.0, 0.6667, 0.0661], ["C", 0.0, 0.1667, 0.0661], ["Si", 0.1667, 0.5, 0.1059], ["Si", 0.3333, 0.8333, 0.1059], ["Si", 0.1667, 1.0, 0.1059], ["Si", 0.3333, 0.3333, 0.1059], ["Si", 0.5, 0.6667, 0.1059], ["Si", 0.5, 0.1667, 0.1059], ["Si", 0.6667, 0.5, 0.1059], ["Si", 0.8333, 0.8333, 0.1059], ["Si", 0.6667, 1.0, 0.1059], ["Si", 0.8333, 0.3333, 0.1059], ["Si", 0.0, 0.6667, 0.1059], ["Si", 0.0, 0.1667, 0.1059], ["C", 0.1667, 0.6667, 0.1192], ["C", 0.3333, 0.0, 0.1192], ["C", 0.1667, 0.1667, 0.1192], ["C", 0.3333, 0.5, 0.1192], ["C", 0.5, 0.8333, 0.1192], ["C", 0.5, 0.3333, 0.1192], ["C", 0.6667, 0.6667, 0.1192], ["C", 0.8333, 0.0, 0.1192], ["C", 0.6667, 0.1667, 0.1192], ["C", 0.8333, 0.5, 0.1192], ["C", 0.0, 0.8333, 0.1192], ["C", 0.0, 0.3333, 0.1192], ["Si", 0.1667, 0.6667, 0.1589], ["Si", 0.3333, 0.0, 0.1589], ["Si", 0.1667, 0.1667, 0.1589], ["Si", 0.3333, 0.5, 0.1589], ["Si", 0.5, 0.8333, 0.1589], ["Si", 0.5, 0.3333, 0.1589], ["Si", 0.6667, 0.6667, 0.1589], ["Si", 0.8333, 0.0, 0.1589], ["Si", 0.6667, 0.1667, 0.1589], ["Si", 0.8333, 0.5, 0.1589], ["Si", 0.0, 0.8333, 0.1589], ["Si", 0.0, 0.3333, 0.1589], ["C", 1.0, 0.5, 0.172], ["C", 0.1667, 0.8333, 0.172], ["C", 0.0, 0.0, 0.172], ["C", 0.1667, 0.3333, 0.172], ["C", 0.3333, 0.6667, 0.172], ["C", 0.3333, 0.1667, 0.172], ["C", 0.5, 0.5, 0.172], ["C", 0.6667, 0.8333, 0.172], ["C", 0.5, 1.0, 0.172], ["C", 0.6667, 0.3333, 0.172], ["C", 0.8333, 0.6667, 0.172], ["C", 0.8333, 0.1667, 0.172], ["Si", 1.0, 0.5, 0.2118], ["Si", 0.1667, 0.8333, 0.2118], ["Si", 0.0, 0.0, 0.2118], ["Si", 0.1667, 0.3333, 0.2118], ["Si", 0.3333, 0.6667, 0.2118], ["Si", 0.3333, 0.1667, 0.2118], ["Si", 0.5, 0.5, 0.2118], ["Si", 0.6667, 0.8333, 0.2118], ["Si", 0.5, 1.0, 0.2118], ["Si", 0.6667, 0.3333, 0.2118], ["Si", 0.8333, 0.6667, 0.2118], ["Si", 0.8333, 0.1667, 0.2118], ["C", 0.1667, 0.6667, 0.2251], ["C", 0.3333, 0.0, 0.2251], ["C", 0.1667, 0.1667, 0.2251], ["C", 0.3333, 0.5, 0.2251], ["C", 0.5, 0.8333, 0.2251], ["C", 0.5, 0.3333, 0.2251], ["C", 0.6667, 0.6667, 0.2251], ["C", 0.8333, 0.0, 0.2251], ["C", 0.6667, 0.1667, 0.2251], ["C", 0.8333, 0.5, 0.2251], ["C", 0.0, 0.8333, 0.2251], ["C", 0.0, 0.3333, 0.2251], ["H", 0.1667, 0.6667, 0.2476], ["H", 0.3333, 0.0, 0.2476], ["H", 0.1667, 0.1667, 0.2476], ["H", 0.3333, 0.5, 0.2476], ["H", 0.5, 0.8333, 0.2476], ["H", 0.5, 0.3333, 0.2476], ["H", 0.6667, 0.6667, 0.2476], ["H", 0.8333, 0.0, 0.2476], ["H", 0.6667, 0.1667, 0.2476], ["H", 0.8333, 0.5, 0.2476], ["H", 0.0, 0.8333, 0.2476], ["H", 0.0, 0.3333, 0.2476], ["Sr", 0.1868, 0.999, 0.7751], ["Ga", 0.891, 0.6337, 0.7533], ["Ga", 0.8495, 0.6172, 0.8829], ["O", 0.3434, 0.1711, 0.9652], ["O", 0.9946, 0.0062, 0.9663], ["Ga", 0.3758, 0.7997, 0.7262], ["Sr", 0.5852, 0.2587, 0.8235], ["O", 0.9027, 0.7513, 0.8541], ["Ga", 0.6769, 0.2701, 0.8902], ["O", 0.5225, 0.9476, 0.9183], ["O", 0.4926, 0.5001, 0.6099], ["O", 0.0027, 0.8207, 0.7438], ["O", 0.5191, 0.1861, 0.6602], ["O", 0.5764, 0.2483, 0.7191], ["Sr", 0.1277, 0.0535, 0.858], ["O", 0.4386, 0.6459, 0.9179], ["O", 0.2496, 0.0505, 0.6982], ["O", 0.6604, 0.833, 0.6128], ["O", 0.3717, 0.3657, 0.7419], ["O", 0.8016, 0.928, 0.7289], ["O", 0.5177, 0.0111, 0.9667], ["Sr", 0.311, 0.9878, 0.9256], ["O", 0.172, 0.8901, 0.8207], ["O", 0.3291, 0.4762, 0.8022], ["O", 0.825, 0.1844, 0.6104], ["O", 0.6984, 0.6172, 0.6942], ["O", 0.3347, 0.1988, 0.6114], ["Sr", 0.0608, 0.4071, 0.648], ["O", 0.8012, 0.249, 0.9148], ["Sr", 0.0868, 0.786, 0.6997], ["O", 0.5478, 0.2321, 0.9201], ["Ga", 0.661, 0.1971, 0.6327], ["Ga", 0.7802, 0.8161, 0.6964], ["O", 0.7943, 0.2258, 0.6626], ["Sr", 0.67, 0.6498, 0.6411], ["O", 0.0208, 0.335, 0.8642], ["Ga", 0.5789, 0.9503, 0.8807], ["Ga", 0.6637, 0.8573, 0.7569], ["O", 0.2711, 0.9651, 0.8762], ["Ga", 0.2951, 0.4791, 0.9393], ["O", 0.4204, 0.5342, 0.8621], ["Ga", 0.6915, 0.611, 0.791], ["O", 0.6873, 0.6026, 0.8998], ["O", 0.8881, 0.652, 0.7939], ["Ga", 0.4387, 0.1113, 0.6938], ["O", 0.105, 0.1778, 0.7713], ["Ga", 0.3468, 0.935, 0.8442], ["O", 0.6456, 0.8377, 0.6747], ["O", 0.162, 0.8269, 0.6126], ["O", 0.6599, 0.0335, 0.7618], ["Ga", 0.9831, 0.2862, 0.9009], ["O", 0.3405, 0.6613, 0.9655], ["O", 0.9298, 0.5206, 0.7303], ["Ga", 0.0003, 0.6571, 0.6256], ["Ga", 0.0061, 0.1705, 0.9509], ["Ga", 0.5242, 0.33, 0.7474], ["O", 0.4711, 0.1908, 0.7752], ["Ga", 0.4973, 0.8039, 0.9429], ["O", 0.1356, 0.4448, 0.9181], ["Ga", 0.3294, 0.3594, 0.6273], ["O", 0.657, 0.3225, 0.9669], ["O", 0.9874, 0.6103, 0.6622], ["O", 0.1505, 0.4741, 0.7624], ["O", 0.3071, 0.392, 0.6636], ["O", 0.835, 0.1677, 0.9663], ["Ga", 0.0797, 0.4782, 0.7266], ["Ga", 0.4898, 0.3327, 0.9455], ["Ga", 0.4941, 0.0281, 0.7743], ["O", 0.1605, 0.3313, 0.6102], ["O", 0.849, 0.6718, 0.6103], ["Ga", 0.0034, 0.7181, 0.8259], ["O", 0.4255, 0.8187, 0.8573], ["Sr", 0.7596, 0.4245, 0.6858], ["O", 0.4492, 0.9387, 0.6988], ["O", 0.4629, 0.9842, 0.812], ["O", 0.9992, 0.5023, 0.609], ["Sr", 0.08, 0.1162, 0.717], ["O", 0.7206, 0.9051, 0.8828], ["O", 0.4919, 0.4868, 0.9663], ["O", 0.6804, 0.5173, 0.7575], ["O", 0.0751, 0.5966, 0.8357], ["O", 0.6744, 0.348, 0.6115], ["O", 0.8413, 0.6734, 0.9654], ["Sr", 0.9085, 0.2373, 0.7725], ["Sr", 0.192, 0.0239, 0.6443], ["Sr", 0.655, 0.7573, 0.8434], ["O", 0.6572, 0.8342, 0.9644], ["Sr", 0.232, 0.5985, 0.8768], ["O", 0.1561, 0.8197, 0.9647], ["Ga", 0.9295, 0.4034, 0.8415], ["O", 0.6854, 0.7811, 0.7903], ["O", 0.9943, 0.5053, 0.966], ["Ga", 0.4028, 0.4185, 0.8307], ["Sr", 0.7173, 0.0872, 0.7054], ["O", 0.484, 0.7274, 0.7427], ["O", 0.604, 0.5092, 0.8224], ["O", 0.1683, 0.3315, 0.9669], ["O", 0.231, 0.6353, 0.7079], ["Ga", 0.9898, 0.6546, 0.9482], ["Ga", 0.6673, 0.1707, 0.9451], ["O", 0.9577, 0.9266, 0.6787], ["Sr", 0.4392, 0.5446, 0.7037], ["O", 0.5973, 0.1212, 0.8659], ["Ga", 0.4945, 0.53, 0.8963], ["O", 0.3283, 0.8727, 0.7579], ["O", 0.3406, 0.2327, 0.8381], ["Sr", 0.4536, 0.8325, 0.6452], ["O", 0.8276, 0.3089, 0.8119], ["O", 0.9964, 0.1288, 0.9141], ["O", 0.7996, 0.4334, 0.8689], ["O", 0.3783, 0.3723, 0.9192], ["O", 0.9869, 0.2884, 0.7157], ["O", 0.0117, 0.0049, 0.6116], ["Ga", 0.2485, 0.3687, 0.7698], ["O", 0.319, 0.6543, 0.6128], ["Sr", 0.2881, 0.6808, 0.7948], ["Sr", 0.8448, 0.0217, 0.6409], ["Sr", 0.8212, 0.8447, 0.9246], ["O", 0.5187, 0.0251, 0.6127], ["O", 0.9871, 0.6988, 0.9115]]}, "structure_after_r2scan": {"lattice_angstrom": [[9.228, 5.328, 0.0], [-9.228, 5.328, 0.0], [0.0, 0.0, 47.554]], "sites_fractional": [["Si", 0.9995, 0.5003, 0.5744], ["Si", 0.1683, 0.8346, 0.5764], ["Si", 0.0032, 0.002, 0.5771], ["Si", 0.1635, 0.3328, 0.5749], ["Si", 0.3301, 0.6647, 0.5785], ["Si", 0.3342, 0.1731, 0.5762], ["Si", 0.4985, 0.5011, 0.5748], ["Si", 0.6656, 0.8367, 0.5776], ["Si", 0.505, 0.0053, 0.5763], ["Si", 0.6672, 0.3366, 0.5769], ["Si", 0.8361, 0.6689, 0.5753], ["Si", 0.8313, 0.1706, 0.5759], ["C", 0.1675, 0.6685, 0.563], ["C", 0.3346, 0.0036, 0.5646], ["C", 0.1667, 0.1679, 0.5625], ["C", 0.3318, 0.5009, 0.5629], ["C", 0.4981, 0.8336, 0.5641], ["C", 0.5014, 0.3359, 0.5628], ["C", 0.6677, 0.6695, 0.5639], ["C", 0.8342, 0.0023, 0.5641], ["C", 0.6668, 0.1708, 0.5624], ["C", 0.8326, 0.5013, 0.5626], ["C", 0.0022, 0.8354, 0.563], ["C", 0.9991, 0.3341, 0.5624], ["Si", 0.1673, 0.6673, 0.5235], ["Si", 0.3333, 0.0005, 0.5239], ["Si", 0.1665, 0.1666, 0.5233], ["Si", 0.3329, 0.5004, 0.5234], ["Si", 0.4994, 0.833, 0.5241], ["Si", 0.5003, 0.3334, 0.5233], ["Si", 0.6669, 0.6674, 0.5237], ["Si", 0.8333, 0.0003, 0.524], ["Si", 0.6666, 0.1674, 0.5233], ["Si", 0.8327, 0.4998, 0.5232], ["Si", 0.0005, 0.8337, 0.5234], ["Si", 0.9997, 0.3331, 0.523], ["C", 0.1667, 0.5, 0.5102], ["C", 0.3333, 0.8333, 0.5102], ["C", 0.1667, 1.0, 0.5102], ["C", 0.3333, 0.3333, 0.5102], ["C", 0.5, 0.6667, 0.5102], ["C", 0.5, 0.1667, 0.5102], ["C", 0.6667, 0.5, 0.5102], ["C", 0.8333, 0.8333, 0.5102], ["C", 0.6667, 1.0, 0.5102], ["C", 0.8333, 0.3333, 0.5102], ["C", 0.0, 0.6667, 0.5102], ["C", 0.0, 0.1667, 0.5102], ["Si", 0.1667, 0.5, 0.4704], ["Si", 0.3333, 0.8333, 0.4704], ["Si", 0.1667, 1.0, 0.4704], ["Si", 0.3333, 0.3333, 0.4704], ["Si", 0.5, 0.6667, 0.4704], ["Si", 0.5, 0.1667, 0.4704], ["Si", 0.6667, 0.5, 0.4704], ["Si", 0.8333, 0.8333, 0.4704], ["Si", 0.6667, 1.0, 0.4704], ["Si", 0.8333, 0.3333, 0.4704], ["Si", 0.0, 0.6667, 0.4704], ["Si", 0.0, 0.1667, 0.4704], ["C", 0.1667, 0.6667, 0.4571], ["C", 0.3333, 0.0, 0.4571], ["C", 0.1667, 0.1667, 0.4571], ["C", 0.3333, 0.5, 0.4571], ["C", 0.5, 0.8333, 0.4571], ["C", 0.5, 0.3333, 0.4571], ["C", 0.6667, 0.6667, 0.4571], ["C", 0.8333, 0.0, 0.4571], ["C", 0.6667, 0.1667, 0.4571], ["C", 0.8333, 0.5, 0.4571], ["C", 0.0, 0.8333, 0.4571], ["C", 0.0, 0.3333, 0.4571], ["Si", 0.1667, 0.6667, 0.4174], ["Si", 0.3333, 0.0, 0.4174], ["Si", 0.1667, 0.1667, 0.4174], ["Si", 0.3333, 0.5, 0.4174], ["Si", 0.5, 0.8333, 0.4174], ["Si", 0.5, 0.3333, 0.4174], ["Si", 0.6667, 0.6667, 0.4174], ["Si", 0.8333, 0.0, 0.4174], ["Si", 0.6667, 0.1667, 0.4174], ["Si", 0.8333, 0.5, 0.4174], ["Si", 0.0, 0.8333, 0.4174], ["Si", 0.0, 0.3333, 0.4174], ["C", 1.0, 0.5, 0.4043], ["C", 0.1667, 0.8333, 0.4043], ["C", 0.0, 0.0, 0.4043], ["C", 0.1667, 0.3333, 0.4043], ["C", 0.3333, 0.6667, 0.4043], ["C", 0.3333, 0.1667, 0.4043], ["C", 0.5, 0.5, 0.4043], ["C", 0.6667, 0.8333, 0.4043], ["C", 0.5, 1.0, 0.4043], ["C", 0.6667, 0.3333, 0.4043], ["C", 0.8333, 0.6667, 0.4043], ["C", 0.8333, 0.1667, 0.4043], ["Si", 1.0, 0.5, 0.3645], ["Si", 0.1667, 0.8333, 0.3645], ["Si", 0.0, 0.0, 0.3645], ["Si", 0.1667, 0.3333, 0.3645], ["Si", 0.3333, 0.6667, 0.3645], ["Si", 0.3333, 0.1667, 0.3645], ["Si", 0.5, 0.5, 0.3645], ["Si", 0.6667, 0.8333, 0.3645], ["Si", 0.5, 1.0, 0.3645], ["Si", 0.6667, 0.3333, 0.3645], ["Si", 0.8333, 0.6667, 0.3645], ["Si", 0.8333, 0.1667, 0.3645], ["C", 0.1667, 0.6667, 0.3512], ["C", 0.3333, 0.0, 0.3512], ["C", 0.1667, 0.1667, 0.3512], ["C", 0.3333, 0.5, 0.3512], ["C", 0.5, 0.8333, 0.3512], ["C", 0.5, 0.3333, 0.3512], ["C", 0.6667, 0.6667, 0.3512], ["C", 0.8333, 0.0, 0.3512], ["C", 0.6667, 0.1667, 0.3512], ["C", 0.8333, 0.5, 0.3512], ["C", 0.0, 0.8333, 0.3512], ["C", 0.0, 0.3333, 0.3512], ["H", 0.1667, 0.6667, 0.3287], ["H", 0.3333, 0.0, 0.3287], ["H", 0.1667, 0.1667, 0.3287], ["H", 0.3333, 0.5, 0.3287], ["H", 0.5, 0.8333, 0.3287], ["H", 0.5, 0.3333, 0.3287], ["H", 0.6667, 0.6667, 0.3287], ["H", 0.8333, 0.0, 0.3287], ["H", 0.6667, 0.1667, 0.3287], ["H", 0.8333, 0.5, 0.3287], ["H", 0.0, 0.8333, 0.3287], ["H", 0.0, 0.3333, 0.3287], ["Si", 0.9983, 0.4972, 1.0], ["Si", 0.165, 0.8287, 0.9991], ["Si", 0.9983, 0.9949, 0.0007], ["Si", 0.1676, 0.3303, 0.0021], ["Si", 0.331, 0.6627, 0.0001], ["Si", 0.3339, 0.1637, 0.9996], ["Si", 0.4976, 0.4956, 0.0002], ["Si", 0.663, 0.8308, 0.9986], ["Si", 0.5035, 0.0016, 0.9995], ["Si", 0.6674, 0.3345, 0.0018], ["Si", 0.8326, 0.6652, 0.9993], ["Si", 0.8342, 0.1649, 0.0016], ["C", 0.1659, 0.6638, 0.013], ["C", 0.3331, 0.9965, 0.012], ["C", 0.1665, 0.1627, 0.0135], ["C", 0.333, 0.4982, 0.0135], ["C", 0.4984, 0.8319, 0.0124], ["C", 0.4991, 0.3311, 0.0137], ["C", 0.6652, 0.6653, 0.0119], ["C", 0.8307, 0.9959, 0.0131], ["C", 0.6684, 0.167, 0.0136], ["C", 0.8334, 0.5001, 0.0136], ["C", 0.9999, 0.8305, 0.0131], ["C", 0.0006, 0.3318, 0.0136], ["Si", 0.1665, 0.6664, 0.0528], ["Si", 0.333, 0.9989, 0.0524], ["Si", 0.1668, 0.1656, 0.0531], ["Si", 0.3333, 0.4998, 0.0532], ["Si", 0.4996, 0.8331, 0.0526], ["Si", 0.4997, 0.333, 0.0532], ["Si", 0.6666, 0.6666, 0.0524], ["Si", 0.8323, 0.9986, 0.0529], ["Si", 0.6669, 0.1666, 0.0533], ["Si", 0.8335, 0.5005, 0.0531], ["Si", 0.0001, 0.8327, 0.0528], ["Si", 0.0, 0.3334, 0.0533], ["C", 0.1667, 0.5, 0.0661], ["C", 0.3333, 0.8333, 0.0661], ["C", 0.1667, 1.0, 0.0661], ["C", 0.3333, 0.3333, 0.0661], ["C", 0.5, 0.6667, 0.0661], ["C", 0.5, 0.1667, 0.0661], ["C", 0.6667, 0.5, 0.0661], ["C", 0.8333, 0.8333, 0.0661], ["C", 0.6667, 1.0, 0.0661], ["C", 0.8333, 0.3333, 0.0661], ["C", 0.0, 0.6667, 0.0661], ["C", 0.0, 0.1667, 0.0661], ["Si", 0.1667, 0.5, 0.1059], ["Si", 0.3333, 0.8333, 0.1059], ["Si", 0.1667, 1.0, 0.1059], ["Si", 0.3333, 0.3333, 0.1059], ["Si", 0.5, 0.6667, 0.1059], ["Si", 0.5, 0.1667, 0.1059], ["Si", 0.6667, 0.5, 0.1059], ["Si", 0.8333, 0.8333, 0.1059], ["Si", 0.6667, 1.0, 0.1059], ["Si", 0.8333, 0.3333, 0.1059], ["Si", 0.0, 0.6667, 0.1059], ["Si", 0.0, 0.1667, 0.1059], ["C", 0.1667, 0.6667, 0.1192], ["C", 0.3333, 0.0, 0.1192], ["C", 0.1667, 0.1667, 0.1192], ["C", 0.3333, 0.5, 0.1192], ["C", 0.5, 0.8333, 0.1192], ["C", 0.5, 0.3333, 0.1192], ["C", 0.6667, 0.6667, 0.1192], ["C", 0.8333, 0.0, 0.1192], ["C", 0.6667, 0.1667, 0.1192], ["C", 0.8333, 0.5, 0.1192], ["C", 0.0, 0.8333, 0.1192], ["C", 0.0, 0.3333, 0.1192], ["Si", 0.1667, 0.6667, 0.1589], ["Si", 0.3333, 0.0, 0.1589], ["Si", 0.1667, 0.1667, 0.1589], ["Si", 0.3333, 0.5, 0.1589], ["Si", 0.5, 0.8333, 0.1589], ["Si", 0.5, 0.3333, 0.1589], ["Si", 0.6667, 0.6667, 0.1589], ["Si", 0.8333, 0.0, 0.1589], ["Si", 0.6667, 0.1667, 0.1589], ["Si", 0.8333, 0.5, 0.1589], ["Si", 0.0, 0.8333, 0.1589], ["Si", 0.0, 0.3333, 0.1589], ["C", 1.0, 0.5, 0.172], ["C", 0.1667, 0.8333, 0.172], ["C", 0.0, 0.0, 0.172], ["C", 0.1667, 0.3333, 0.172], ["C", 0.3333, 0.6667, 0.172], ["C", 0.3333, 0.1667, 0.172], ["C", 0.5, 0.5, 0.172], ["C", 0.6667, 0.8333, 0.172], ["C", 0.5, 1.0, 0.172], ["C", 0.6667, 0.3333, 0.172], ["C", 0.8333, 0.6667, 0.172], ["C", 0.8333, 0.1667, 0.172], ["Si", 1.0, 0.5, 0.2118], ["Si", 0.1667, 0.8333, 0.2118], ["Si", 0.0, 0.0, 0.2118], ["Si", 0.1667, 0.3333, 0.2118], ["Si", 0.3333, 0.6667, 0.2118], ["Si", 0.3333, 0.1667, 0.2118], ["Si", 0.5, 0.5, 0.2118], ["Si", 0.6667, 0.8333, 0.2118], ["Si", 0.5, 1.0, 0.2118], ["Si", 0.6667, 0.3333, 0.2118], ["Si", 0.8333, 0.6667, 0.2118], ["Si", 0.8333, 0.1667, 0.2118], ["C", 0.1667, 0.6667, 0.2251], ["C", 0.3333, 0.0, 0.2251], ["C", 0.1667, 0.1667, 0.2251], ["C", 0.3333, 0.5, 0.2251], ["C", 0.5, 0.8333, 0.2251], ["C", 0.5, 0.3333, 0.2251], ["C", 0.6667, 0.6667, 0.2251], ["C", 0.8333, 0.0, 0.2251], ["C", 0.6667, 0.1667, 0.2251], ["C", 0.8333, 0.5, 0.2251], ["C", 0.0, 0.8333, 0.2251], ["C", 0.0, 0.3333, 0.2251], ["H", 0.1667, 0.6667, 0.2476], ["H", 0.3333, 0.0, 0.2476], ["H", 0.1667, 0.1667, 0.2476], ["H", 0.3333, 0.5, 0.2476], ["H", 0.5, 0.8333, 0.2476], ["H", 0.5, 0.3333, 0.2476], ["H", 0.6667, 0.6667, 0.2476], ["H", 0.8333, 0.0, 0.2476], ["H", 0.6667, 0.1667, 0.2476], ["H", 0.8333, 0.5, 0.2476], ["H", 0.0, 0.8333, 0.2476], ["H", 0.0, 0.3333, 0.2476], ["Sr", 0.1985, 0.9947, 0.7773], ["Ga", 0.8992, 0.6304, 0.7541], ["Ga", 0.8467, 0.5971, 0.8836], ["O", 0.3439, 0.1655, 0.9653], ["O", 0.9919, 0.9969, 0.9662], ["Ga", 0.3724, 0.7736, 0.7281], ["Sr", 0.5863, 0.2426, 0.8229], ["O", 0.8945, 0.7305, 0.8547], ["Ga", 0.6746, 0.2481, 0.8902], ["O", 0.464, 0.8885, 0.9149], ["O", 0.4902, 0.4957, 0.6095], ["O", 0.0119, 0.8182, 0.7451], ["O", 0.4927, 0.1138, 0.6582], ["O", 0.5786, 0.2496, 0.7154], ["Sr", 0.1267, 0.0437, 0.8588], ["O", 0.4407, 0.6233, 0.9187], ["O", 0.2496, 0.0469, 0.6992], ["O", 0.6636, 0.8368, 0.6121], ["O", 0.3743, 0.3519, 0.7432], ["O", 0.7989, 0.9129, 0.7288], ["O", 0.5261, 0.0151, 0.9648], ["Sr", 0.3089, 0.9838, 0.9262], ["O", 0.1639, 0.8729, 0.8219], ["O", 0.3321, 0.4641, 0.8028], ["O", 0.8248, 0.1825, 0.61], ["O", 0.6913, 0.6097, 0.6918], ["O", 0.3339, 0.1922, 0.6109], ["Sr", 0.077, 0.4209, 0.6468], ["O", 0.8016, 0.2321, 0.9146], ["Sr", 0.1024, 0.7826, 0.7011], ["O", 0.5542, 0.2215, 0.9206], ["Ga", 0.6622, 0.1885, 0.6315], ["Ga", 0.7774, 0.8084, 0.6953], ["O", 0.794, 0.2323, 0.6626], ["Sr", 0.6652, 0.6532, 0.6397], ["O", 0.022, 0.3204, 0.8646], ["Ga", 0.5585, 0.9228, 0.8805], ["Ga", 0.6634, 0.838, 0.757], ["O", 0.2701, 0.9562, 0.8763], ["Ga", 0.3005, 0.4618, 0.9407], ["O", 0.4182, 0.5157, 0.8623], ["Ga", 0.6896, 0.5916, 0.7909], ["O", 0.6849, 0.585, 0.8995], ["O", 0.8874, 0.636, 0.7944], ["Ga", 0.4345, 0.0949, 0.6943], ["O", 0.1085, 0.1643, 0.7726], ["Ga", 0.3388, 0.9212, 0.8441], ["O", 0.6547, 0.8487, 0.6738], ["O", 0.1634, 0.8268, 0.6118], ["O", 0.6575, 0.0123, 0.7623], ["Ga", 0.9861, 0.2725, 0.9012], ["O", 0.3346, 0.6516, 0.9653], ["O", 0.9421, 0.5257, 0.7294], ["Ga", 0.002, 0.6592, 0.6252], ["Ga", 0.0055, 0.1604, 0.9509], ["Ga", 0.5295, 0.3189, 0.7463], ["O", 0.4832, 0.1769, 0.7729], ["Ga", 0.4871, 0.7848, 0.9424], ["O", 0.1414, 0.4265, 0.9184], ["Ga", 0.3276, 0.3514, 0.6261], ["O", 0.661, 0.3297, 0.9668], ["O", 0.0041, 0.6197, 0.662], ["O", 0.1494, 0.4588, 0.7639], ["O", 0.3027, 0.3782, 0.6627], ["O", 0.8396, 0.1675, 0.9663], ["Ga", 0.0765, 0.4611, 0.7284], ["Ga", 0.4918, 0.3232, 0.946], ["Ga", 0.4928, 0.007, 0.7744], ["O", 0.16, 0.3287, 0.6096], ["O", 0.8474, 0.6689, 0.6103], ["Ga", 0.998, 0.7003, 0.8268], ["O", 0.4153, 0.7982, 0.8539], ["Sr", 0.7772, 0.4343, 0.6856], ["O", 0.436, 0.9188, 0.7022], ["O", 0.4523, 0.9789, 0.812], ["O", 0.9973, 0.5021, 0.6088], ["Sr", 0.0689, 0.0908, 0.719], ["O", 0.7032, 0.8829, 0.8839], ["O", 0.4808, 0.4767, 0.9657], ["O", 0.6859, 0.507, 0.7566], ["O", 0.0711, 0.5806, 0.837], ["O", 0.6679, 0.339, 0.6116], ["O", 0.8401, 0.6678, 0.9648], ["Sr", 0.9071, 0.2126, 0.7735], ["Sr", 0.1942, 0.0184, 0.6444], ["Sr", 0.6541, 0.7353, 0.8443], ["O", 0.6529, 0.8297, 0.9635], ["Sr", 0.2324, 0.5949, 0.8799], ["O", 0.1543, 0.8147, 0.9644], ["Ga", 0.9283, 0.3869, 0.8424], ["O", 0.6864, 0.7629, 0.7905], ["O", 0.9914, 0.4966, 0.9658], ["Ga", 0.4005, 0.4002, 0.8311], ["Sr", 0.712, 0.0762, 0.7042], ["O", 0.4875, 0.706, 0.7421], ["O", 0.6009, 0.4881, 0.822], ["O", 0.1658, 0.3209, 0.967], ["O", 0.2309, 0.61, 0.7087], ["Ga", 0.9903, 0.6485, 0.9488], ["Ga", 0.6826, 0.1841, 0.9472], ["O", 0.958, 0.9155, 0.6788], ["Sr", 0.4325, 0.5199, 0.7034], ["O", 0.5914, 0.0999, 0.8658], ["Ga", 0.4912, 0.509, 0.8965], ["O", 0.3255, 0.8459, 0.76], ["O", 0.3346, 0.2109, 0.835], ["Sr", 0.4534, 0.8409, 0.6445], ["O", 0.8292, 0.2926, 0.8124], ["O", 0.9936, 0.1119, 0.9141], ["O", 0.7944, 0.4131, 0.8688], ["O", 0.3768, 0.3489, 0.9187], ["O", 0.9746, 0.2687, 0.7194], ["O", 0.0146, 0.002, 0.6111], ["Ga", 0.2503, 0.3556, 0.7708], ["O", 0.3201, 0.6546, 0.6126], ["Sr", 0.2827, 0.6617, 0.7982], ["Sr", 0.8533, 0.0248, 0.6401], ["Sr", 0.8117, 0.8286, 0.9253], ["O", 0.5233, 0.0205, 0.6105], ["O", 0.9883, 0.6768, 0.9111]]}, "definitions": "The barrier for holes is the channel's valence edge less the insulator's, and that for electrons is the insulator's conduction edge less the channel's. By our own rule, the glass's valence edge passes over one filled level for every 20 anions, which in oxides usually puts it 0.2 to 0.7 eV under the highest, and with nitrogen can put it further. Its conduction edge passes over up to as many empty levels that are spread over fewer than ten atoms.", "run_times": ["r²SCAN and HSE06 on the channel's crystal (8 atoms): 8 s on 16 vCPUs (Intel Xeon).", "melt, quench and vibrations of the glass with PET-MAD, 6 runs (115 atoms): 1,985 to 2,246 s each on 4 vCPUs (AMD EPYC).", "r²SCAN relaxation of the glass in the DFT code, 6 runs (115 atoms): 296 to 980 s each on 16 vCPUs (AMD EPYC, Intel Xeon).", "levels of the glass in the DFT code, once with HSE06 and twice with dielectric-dependent PBE0, 6 runs (115 atoms): 406 to 691 s each on 16 vCPUs (AMD EPYC, Intel Xeon).", "melt and quench of the insulator on the channel with PET-MAD, 10 runs (288 atoms): 1,038 to 6,557 s each on 16 vCPUs (AMD EPYC).", "r²SCAN relaxation of the stack in the DFT code, 10 runs (384 atoms): 240 to 430 s each on 16 vCPUs (AMD EPYC)."]}